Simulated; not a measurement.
{"formula": "Ni3Bi2", "space_group": "P-3m1", "property": "electric field gradients and quadrupole couplings", "method": {"name": "r²SCAN+rVV10", "program": "our DFT code", "known_error": "In our tests on 74 crystals, 83 quadrupole couplings of various elements lay typically 10% from the measured ones, and within 25% four times in five, though small ones can be far off."}, "notes": ["The gradients are for atoms at rest. Vzz is the tensor's principal value of largest size. A coupling is the size of eQVzz/h, for the isotope's tabulated quadrupole moment Q (Stone, IAEA, INDC(NDS)-0833, 2021, and for Bi arXiv:2503.19488). A site's number counts its element's sites in the structure's order. The gradients are calculated with harder PAW data than usual, which can change the gradients at elements other than Bi by about a tenth.", "Spin–orbit coupling is left out, which can move the gradients at and beside Bi. In our tests it moved some heavy elements' by next to nothing, and Bi's in Bi₂Se₃ by over half."], "caution": "Some of these results are doubtful; see the notes after them.", "structure": {"cell": {"a": 4.003, "c": 6.837}, "sites": [["Ni", "1a", 0, 0, 0], ["Ni", "2d", "1/3", "2/3", 0.1036], ["Bi", "2d", "1/3", "2/3", 0.7172]], "relaxed_in": "r²SCAN+rVV10", "starting_structure": "a calculated one from the Open Quantum Materials Database"}, "values": {"sites": {"Ni1": {"Vzz_1e21_V_per_m2": -1.14, "asymmetry": 0.0, "isotope": "61Ni", "quadrupole_coupling_size_MHz": 4.48, "highest_NQR_line_MHz": 2.24}, "Ni2": {"Vzz_1e21_V_per_m2": 1.23, "asymmetry": 0.0, "isotope": "61Ni", "quadrupole_coupling_size_MHz": 4.81, "highest_NQR_line_MHz": 2.41}, "Bi": {"Vzz_1e21_V_per_m2": 0.21, "asymmetry": 0.0, "Vzz_axis": "along c (towards a neighbouring Ni)", "isotope": "209Bi", "quadrupole_coupling_size_MHz": 2.13, "highest_NQR_line_MHz": 0.356}}}, "ground_state": {"method": "r²SCAN+rVV10", "program": "our DFT code", "energy_above_hull_meV_per_atom": 82, "magnetic_order": "none"}, "notes_on_the_results": {"notes": ["By Löwdin's projections, Bi's p orbital along the axis of Vzz holds 1.11 electrons, and the two across it 1.12 each on average. These counts move charge from anions to cations, so they compare only between sites with like neighbours, and to about 0.03 electron. In our tests an imbalance of under 0.2 electron followed the gradient poorly.", "The gradient at Ni1 and Ni2 is less sure than the known error says. In our repeats of gradients over 0.3 × 10²¹ V/m² that passed our other checks, our DFT code's and VASP's sizes differed by over a quarter at 17 of 48 sites of Ni and 12 of 44 of Ir, against 4% of all others.", "At Ni1 and Ni2, a coarser mesh of k-points may change the gradient by up to a quarter, or by 0.04 × 10²¹ V/m² where it is small."]}, "run_times": {"this_property": ["Our DFT code, r²SCAN+rVV10 single point with electric field gradients, 2 runs (5 atoms, 800 eV cutoff): 15 s (2,430 k-points) and 35 s (4,356 k-points) on 16 vCPUs (Intel Xeon).", "Our DFT code, r²SCAN+rVV10 single point (5 atoms, 1,125 k-points): 33 s on 4 vCPUs (Intel Xeon).", "Together these used 16 vCPU-minutes."]}}